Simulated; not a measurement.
{"material": "amorphous Sb₁₀Si₅Se₄₉.₃Te₃₅.₇", "family": "chalcogenide glasses", "design": {"Ge": 0, "As": 0, "Sb": 10, "Si": 5, "Ga": 0, "chalcogens": {"Se": 58, "Te": 42}}, "nominal_atomic_percent": {"Sb": 10, "Si": 5, "Se": 49.3, "Te": 35.7}, "method": "One small cell of this glass, which a learned potential quenched from the melt. r²SCAN-D3 in the DFT code relaxed the atoms without spin, in a cell whose volume the potential had set, and HSE06 was run on the result. A gap lies between a cell's highest filled and lowest empty levels at Γ. The gap without tail states leaves about four orbitals per hundred atoms out of each band. The formation energy is from the elements' crystals, with no correction. The quench is many orders of magnitude faster than any real melt's, and the glass has no hydrogen or pores, so a deposited film may be denser or lighter. This composition may crystallise or unmix when it is really melted. In tests r²SCAN-D3 lowered the potential's resting cells by 20 to 75 meV/atom, so the potential's structures are approximate. No glass with Sb and without Ge was compared with measurements. In such selenides this potential has given Sb four Se at 2.72 Å, where measured Ge–Ga–Sb–Se glasses have three at 2.58 Å, so this network may be its artefact.", "check_against_measurements": "None of these values has been checked against measurements.", "atoms_in_the_cell": {"Sb": 8, "Se": 40, "Si": 4, "Te": 29}, "shows_crystalline_order": false, "formation_energy_ev_per_atom": -0.028, "relaxation": {"converged": true, "steps": 44, "energy_change_ev": -2.949, "largest_force_left_ev_per_angstrom": 0.054}, "structure_from_the_learned_potential": {"cubic_cell_side_angstrom": 13.897, "positions_angstrom": {"Sb": [[2.73, 12.096, 10.3], [8.906, 2.288, 5.68], [12.062, 9.731, 6.91], [5.913, 11.189, 12.9], [12.084, 7.984, 13.112], [9.134, 2.291, 10.396], [2.215, 7.416, 2.694], [2.837, 13.891, 0.436]], "Se": [[1.169, 4.716, 0.469], [0.644, 8.505, 12.408], [13.264, 4.428, 7.253], [12.19, 12.834, 9.625], [10.977, 1.087, 6.814], [1.757, 5.682, 4.57], [4.615, 12.682, 8.538], [10.268, 5.753, 8.707], [3.479, 10.195, 0.201], [1.674, 9.234, 4.486], [13.059, 2.475, 4.205], [4.822, 7.374, 2.748], [1.264, 0.544, 10.16], [9.52, 9.244, 7.358], [9.205, 8.193, 11.009], [10.614, 4.42, 5.152], [6.528, 7.386, 12.845], [3.906, 3.106, 11.241], [4.261, 13.56, 12.132], [1.818, 7.597, 7.808], [4.628, 3.794, 6.607], [6.174, 7.056, 8.145], [11.847, 5.58, 12.073], [12.513, 8.729, 9.266], [12.508, 7.471, 5.685], [12.988, 5.03, 1.562], [8.085, 11.584, 11.257], [12.765, 7.363, 1.714], [6.868, 1.09, 10.695], [9.977, 0.928, 12.442], [12.868, 1.444, 0.504], [7.129, 0.362, 6.699], [9.439, 11.752, 4.95], [9.777, 4.526, 1.469], [1.317, 10.789, 8.337], [12.279, 10.561, 2.553], [7.113, 9.169, 0.367], [7.141, 13.264, 0.311], [9.31, 1.22, 3.307], [4.615, 1.825, 1.031]], "Si": [[9.896, 5.987, 10.958], [10.38, 8.018, 9.048], [8.02, 13.661, 12.167], [0.895, 7.47, 5.702]], "Te": [[1.211, 5.315, 8.809], [6.081, 10.158, 5.356], [4.244, 9.473, 10.86], [8.274, 10.376, 3.108], [0.404, 12.795, 7.109], [6.5, 4.564, 8.176], [5.435, 7.502, 5.43], [4.008, 11.795, 2.081], [10.3, 10.649, 0.97], [7.962, 2.782, 1.821], [3.452, 0.871, 5.308], [8.685, 6.688, 2.3], [9.95, 13.325, 8.456], [11.738, 11.613, 11.901], [4.46, 6.206, 13.78], [8.056, 4.528, 11.81], [0.754, 2.566, 12.951], [8.77, 6.14, 5.001], [5.383, 10.263, 8.382], [5.847, 3.831, 4.307], [5.917, 13.652, 4.573], [3.56, 5.613, 11.118], [0.658, 2.417, 6.273], [0.278, 0.762, 2.605], [2.922, 2.096, 9.038], [11.699, 12.561, 4.041], [3.548, 3.385, 2.725], [2.055, 12.453, 4.883], [0.471, 11.072, 12.663]]}}, "structure_relaxed_by_dft": {"cubic_cell_side_angstrom": 13.897, "positions_angstrom": {"Sb": [[2.181, 11.966, 10.297], [9.104, 2.374, 5.361], [12.293, 9.953, 7.348], [5.577, 11.121, 12.559], [12.082, 7.911, 13.452], [8.911, 2.418, 10.423], [2.498, 7.773, 2.598], [2.969, 0.15, 0.653]], "Se": [[1.123, 4.105, 0.552], [0.581, 8.759, 12.754], [13.252, 3.441, 7.393], [11.965, 12.294, 9.175], [10.918, 1.002, 6.492], [1.718, 5.744, 4.046], [4.426, 12.493, 8.979], [10.333, 5.622, 8.916], [3.796, 10.42, 0.484], [1.938, 9.189, 4.724], [0.827, 2.404, 3.779], [5.082, 7.506, 2.805], [0.888, 0.449, 9.834], [9.69, 9.198, 7.593], [9.437, 8.198, 11.154], [10.438, 4.643, 5.286], [6.018, 7.491, 12.035], [3.164, 3.225, 11.45], [3.859, 13.404, 12.2], [2.001, 6.652, 7.485], [4.913, 4.109, 6.326], [6.405, 7.169, 8.319], [12.032, 5.675, 12.177], [12.747, 8.564, 9.48], [12.609, 7.531, 5.734], [12.93, 4.551, 1.644], [8.276, 11.88, 10.536], [12.924, 6.847, 1.835], [6.635, 1.325, 11.019], [9.92, 0.964, 12.334], [12.664, 1.04, 0.942], [6.928, 0.589, 7.769], [9.213, 11.536, 5.225], [9.833, 5.169, 1.674], [1.196, 10.796, 7.829], [12.126, 10.726, 2.812], [7.053, 8.955, 13.487], [7.254, 12.807, 0.04], [9.583, 1.485, 2.908], [4.665, 2.127, 0.554]], "Si": [[9.983, 5.998, 11.157], [10.574, 7.925, 9.184], [8.017, 13.643, 11.97], [0.9, 7.307, 5.538]], "Te": [[0.146, 5.502, 8.743], [6.067, 10.262, 5.48], [3.701, 9.206, 10.943], [8.109, 10.777, 3.008], [0.786, 13.087, 6.818], [6.795, 4.769, 7.844], [5.461, 7.55, 5.389], [4.511, 12.163, 2.208], [10.257, 11.636, 1.328], [8.213, 3.133, 1.576], [4.246, 0.823, 4.604], [8.619, 7.116, 2.657], [9.241, 13.344, 8.501], [11.476, 11.504, 11.552], [4.197, 6.172, 13.359], [8.055, 4.651, 11.976], [0.384, 2.037, 13.097], [8.505, 6.317, 5.382], [4.745, 9.995, 8.459], [6.266, 3.624, 3.98], [6.714, 13.578, 5.37], [2.574, 5.726, 11.117], [1.441, 2.456, 6.271], [0.18, 0.035, 2.899], [2.916, 1.882, 9.284], [11.515, 12.594, 4.613], [4.021, 3.841, 2.292], [2.625, 12.466, 4.773], [13.856, 11.256, 12.898]]}}, "run_times": ["a learned potential's quench at 0.5 K/ps in LAMMPS, 4 melts to a run, 4 runs (400 to 401 atoms): 4,452 to 5,981 s each on 4 vCPUs (AMD EPYC).", "a learned potential's quench of 6 small cells in LAMMPS (81 atoms): 153 s on 4 vCPUs (Intel Xeon).", "r²SCAN-D3 relaxation, 6 runs (79 to 81 atoms): 188 to 1,106 s each on 16 vCPUs (AMD EPYC, Intel Xeon).", "r²SCAN-D3 single point, 6 runs (79 to 81 atoms): 9 to 24 s each on 16 vCPUs (AMD EPYC, Intel Xeon).", "HSE06 single point, 6 runs (79 to 81 atoms): 29 to 45 s each on 16 vCPUs (AMD EPYC, Intel Xeon)."]}